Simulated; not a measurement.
{"formula": "FePtSbO6", "space_group": "P-31c", "property": "a calculation that gave no result", "of": {"calculation": "magnetocrystalline anisotropy", "settings": {"functional": "r2SCAN", "self-consistent": false}}, "method": {"name": "magnetocrystalline anisotropy, for the crystal as relaxed in r²SCAN+U (U = 2.5 eV on Fe)", "program": "dft"}, "notes": ["The remaining notes are on the crystal's structure and ground state.", "In our tests on oxides, the gap in r²SCAN with a U missed measured ones by 0.5 eV on average, and was about as often too wide as too narrow.", "r²SCAN+U can choose the wrong magnetic order, or give one to a crystal that really has none."], "structure": {"cell": {"a": 5.134, "c": 8.672}, "sites": [["Fe", "2b", 0, 0, 0], ["Pt", "2c", "1/3", "2/3", 0.25], ["Sb", "2d", "2/3", "1/3", 0.25], ["O", "12i", 0.0025, 0.3404, 0.6277]], "relaxed_in": "r²SCAN+U (U = 2.5 eV on Fe)", "starting_structure": "a calculated one from the Alexandria database"}, "ground_state": {"method": "r²SCAN+U", "program": "dft", "energy_above_hull_meV_per_atom": 64, "magnetic_order": "antiferromagnetic"}, "notes_on_the_results": {"notes": ["The anisotropy is not settled, since spin–orbit coupling cants the spins or mixes the levels too strongly for second variation to hold. Second variation gives K = 0.215 MJ/m³, which isn't given as a value. Spin–orbit coupling is added to the collinear state by second variation. In r²SCAN the spin moments within atomic spheres are Fe ±3.95, O ±0.08 μB. This calculation leaves out the U, so its moments and gap differ from the ground state's. Without spin–orbit coupling, and on a rough k-mesh, the gap is about 1.3 eV. The finest k-mesh has 384 points, with 115 empty bands and a smearing of 0.05 eV."]}, "run_times": {"this_calculation": ["r²SCAN single point with force-theorem magnetic anisotropy (18 atoms, 48 k-points, spin-polarised): 60 s on 4 vCPUs (AMD EPYC).", "r²SCAN single point with force-theorem magnetic anisotropy (18 atoms, 48 k-points, 384-point k-mesh for the non-self-consistent bands, spin-polarised): 49 s on 16 vCPUs (AMD EPYC).", "pymatgen, Ewald sums of magnetic dipoles: 1 s on 4 vCPUs (Intel Xeon).", "Together these used 17 vCPU-minutes."]}}